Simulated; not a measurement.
{"formula": "U3Si", "space_group": "I4/mcm", "property": "relaxed structure and ground state", "method": {"name": "PBE", "program": "VASP 6.6.1", "in_general": "The crystal is relaxed with density functional theory in VASP, a plane-wave PAW code, using PBE, a GGA functional, with spin. DFT starts from a learned potential's guess (PET-MAD or PET-OMat) where that lies near the starting structure, and from the starting structure too where the guess goes far. A few collinear magnetic orders are tried wherever a moment survives, and the relaxation keeps the starting symmetry unless such an order lowers it. All this is at 0 K, for perfectly ordered crystals, without zero-point energy, spin–orbit coupling, a Hubbard U or long-range dispersion forces. VASP gives the energies, forces and stresses, and our own optimiser moves the atoms and the cell, with the stress corrected for the finite cutoff.", "caveats": ["Spin–orbit coupling, which is left out, splits the 5f bands of uranium, and DFT can miss strong correlation in them, so the real states at the Fermi level may be quite different."]}, "notes": ["Uranium has no stable isotope, so this crystal is radioactive."], "structure": {"cell": {"a": 6.006, "c": 8.53}, "sites": [["U", "4b", 0, 0.5, 0.25], ["U", "8h", 0.2225, 0.7225, 0], ["Si", "4a", 0, 0, 0.25]], "relaxed_in": "PBE", "starting_structure": "a measured one from the Crystallography Open Database", "before_relaxation": {"space_group": "I4/mcm", "cell": {"a": 6.033, "c": 8.69}, "sites": [["U", "4b", 0, 0.5, 0.25], ["U", "8h", 0.226, 0.726, 0], ["Si", "4a", 0, 0, 0.25]]}}, "values": {"volume_Å3_per_atom": 19.23, "density_g_per_cm3": 16.02, "formation_energy_eV_per_atom": -0.258, "band_gap_eV": 0.0, "magnetic_order": "none"}, "measured": ["Measured at an unlisted temperature: a = 6.033 Å and c = 8.690 Å (Kimmel and Nadiv, Acta Crystallographica B 31, 1351, 1975; COD 2106537). The relaxed volume is 2.7% smaller. In the measured cell, the relaxed fractional coordinates put every atom within 0.03 Å of its measured place."], "notes_on_the_results": {"notes": ["Relaxed U₃Si: space group I4/mcm, 8 atoms in the primitive cell, 19.23 Å³ per atom, 16.02 g/cm³", "Neighbours: U1 has 8 U (4 at 2.85 and 4 at 3.18 Å) and 4 Si at 3.00 Å [cuboctahedron]. U2 has 8 U (2 at 2.85, 4 at 3.02 and 2 at 3.18 Å) and 4 Si at 3.02 Å [cuboctahedron]. Si has 12 U (4 at 3.00 and 8 at 3.02 Å) [cuboctahedron].", "Formation energy: −0.258 eV per atom, from α-U (space group Cmcm) and Si (space group Fd-3m).", "Magnetism: no moments. No lower state came from starting with parallel spins.", "Band gap (PBE): none, so it is a metal. The density of states at the Fermi level, averaged over about 0.1 eV, is 2.14 per eV per atom. Spin–orbit coupling, which is left out, splits the 5f bands of uranium, and DFT can miss strong correlation in them, so the real states at the Fermi level may be quite different."]}, "run_times": {"this_calculation": ["VASP, PBE single point, 4 runs (8 atoms): from 34 s (3×3×3 k-mesh, spin-polarised, light settings) to 94 s (144 k-points, spin-polarised, light settings) on 16 vCPUs (AMD EPYC), summing to 3.8 min.", "The learned potential PET-OMat, finite-difference Hessian to precondition DFT's relaxation (8 atoms): 10 s on 4 vCPUs (AMD EPYC).", "VASP, PBE relaxation (8 atoms, 5×5×5 k-mesh, 3 steps): 2.0 min on 16 vCPUs (AMD EPYC).", "VASP, PBE single point with band energies (8 atoms, 7×7×7 k-mesh, bands at 94 k-points): 96 s on 16 vCPUs (AMD EPYC).", "Together these used 2.0 vCPU-hours."]}}